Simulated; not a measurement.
{"formula": "KGaH2", "space_group": "Cmcm", "property": "vacancy", "of": {"defect": "Ga vacancy", "charge": 0}, "method": {"name": "r²SCAN supercell, relaxed in a fixed cell", "program": "dft", "known_error": "In 25 pure metals the vacancy's energy was 0.3 eV from the measured one on average and up to 1.1 eV off, and five vacancies other than O's in compounds with a gap were 0.2 to 1.1 eV too low; no alloy or metallic compound was checked, and of magnetic compounds only two oxides, whose O vacancies were 0.3 and 0.9 eV too high."}, "notes": ["It is in a supercell of 64 atoms that repeats every 10.5 Å.", "In the compound the chemical potential of Ga is at most its element's, and wherever it is lower, the vacancy costs less by as much.", "Only the neutral defect was calculated, though in a crystal with a gap a charged one may cost less.", "The remaining notes are on the crystal's structure and ground state.", "The gap in r²SCAN is typically 20 to 30% too narrow, by our tests."], "caution": "Some of these results are doubtful; see the notes after them.", "structure": {"cell": {"a": 5.39, "b": 11.803, "c": 4.522}, "sites": [["K", "4c", 0, 0.1478, 0.25], ["Ga", "4c", 0, 0.4511, 0.25], ["H", "8g", 0.2291, 0.3599, 0.25]], "relaxed_in": "r²SCAN", "starting_structure": "a calculated one from the Materials Cloud three-dimensional crystals database, as copied in the data set Massive Atomic Diversity"}, "values": {"formation_energy_with_its_atom_put_in_its_element_eV": 2.13, "the_same_with_no_atom_moved_eV": 4.65, "element_as": "α-Ga (space group Cmce)", "change_of_net_moment_muB": 1.0}, "ground_state": {"method": "r²SCAN", "program": "dft", "energy_above_hull_meV_per_atom": 0, "magnetic_order": "none"}, "notes_on_the_results": {"notes": ["The energy with no atom moved is rough, since it adds the gain by relaxing as found on the relaxation's coarser k-points.", "Relaxing moves the nearest atoms: 2 H by between 0.09 Å inwards and 0.23 Å outwards. That counts only the distance from the site, and the whole move is up to 2.07 Å. The distances that shorten by 0.4 Å or more, to under 3.6 Å, are 1 Ga–H from 3.41 to 1.60 Å, 2 H–K from 3.70 to 2.84 Å, 1 H–K from 3.70 to 3.15 Å, 1 Ga–H from 4.81 to 3.54 Å, 1 H–H from 4.01 to 2.48 Å, 1 H–H from 4.71 to 2.59 Å and 1 more, which may include new bonds. One further H atom moves by 0.6 Å.", "The crystal's gap in r²SCAN is 1.46 eV, and the vacancy leaves no level deep in it, and no free electrons or holes. Its empty levels lie down to about 0.3 eV under the conduction band, and its filled levels lie up to about 0.2 eV above the valence band.", "The final run's finer k-points raised the vacancy's energy by 0.18 eV, which is included. A learned potential (PET-OMat) gave DFT its first guess. It also pushed the atoms around this vacancy to look for other minima, and the lowest that it reached in that way led DFT to the form that counts. Such a search can miss a still lower one. A further starting structure for DFT had a new bond between two of the vacancy's anions. That gave no clearly lower form. Also relaxed: the same site from a starting structure with bonded anions, 0.63 eV higher (its largest move is H's 1.11 Å, its shortest new contact is H–H at 0.74 Å and its highest filled level lies about 0.8 eV above the valence band); the same site from the undistorted crystal, 1.61 eV higher (its largest move is K's 0.96 Å, its shortest new contact is H–K at 2.76 Å and its highest filled level lies about 0.4 eV above the valence band)."]}, "run_times": {"this_property": ["The learned potential PET-OMat, relaxations of a supercell with a vacancy (63 atoms, 1 defect position): 60 s on 16 vCPUs (AMD EPYC).", "r²SCAN relaxation in a fixed cell, 7 runs (6 k-points): from 13 s (63 atoms, 8 steps) to 53 s (63 atoms, spin-polarised, 5 steps) on 16 vCPUs, summing to 3.3 min.", "r²SCAN single point, 8 runs (63 atoms, spin-polarised): from 22 s to 42 s (both of those: 6 k-points) on 16 vCPUs, summing to 4.0 min.", "r²SCAN single point, 2 runs (8 atoms): 11 s (48 k-points) and 13 s (128 k-points) on 4 vCPUs (Intel Xeon).", "Together these used 2.2 vCPU-hours.", "Its runs, timed or not, include those on the perfect crystal, but not any shared ones behind its element's energy."]}}